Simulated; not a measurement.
{"formula": "YZrNi4Ga2", "space_group": "P-6m2", "property": "optical response and colour of a metal", "method": {"name": "r²SCAN", "program": "dft", "known_error": "In our tests on 21 metals, its reflectance near 633 nm missed the measured one by 4 percentage points in the median, but by 19 to 28 in copper, TiN and AuAl₂, and in an earlier test by 38 in VN."}, "notes": ["The spectrum is that of independent particles, without local fields or spin–orbit coupling. The free electrons' damping isn't calculated, but taken as 0.1 eV. The transitions between bands are smeared by 0.1 eV, and their lifetimes, which would smooth peaks and dips, are left out.", "A reflectance is a flat surface's at normal incidence, and the colour is that of its mirror reflection in daylight. They and ε are means over polarisations. The film is free-standing and has that mean ε, and the sunlight is AM1.5G. The sphere is far smaller than the wavelength, and a value for a range is a mean over photon energy. The dip is the lowest clear local minimum from 390 to 750 nm, and its place is only rough.", "The lowest plasmon is taken as the first energy at which ε₁ rises through zero with an ε₂ under 2, or under 5 if that zero is sharp. The strongest peak of energy loss can lie far higher. Over 8 eV ε₁ often grazes zero, so the plasmon can be many eV wide, and another zero could have counted. Its energy hasn't been tested against measurement."], "values": {"unscreened_plasma_energy_of_free_electrons_eV": 4.27, "least_unscreened_plasma_energy_over_polarisations_eV": 2.87, "polarisation_of_plasmon_and_onset": "across c", "lowest_plasmon_eV": 14.5, "interband_onset_eV": null, "reflectance_percent": {"450 nm": 48, "550 nm": 48, "633 nm": 49, "650 nm": 51}, "permittivity_at_633_nm": {"ε1": -0.34, "ε2": 15}, "dip_in_reflectance": {"wavelength_nm": 410, "reflectance_percent": 42}, "interband_ε2": {"0.5 eV": 78, "0.75 eV": 37, "1 eV": 18, "1.25 eV": 19, "1.5 eV": 22, "2 eV": 15, "3 eV": 11, "5 eV": 8.9}, "plasmonic_quality_−ε1/ε2_at_633_nm": 0.02, "colour_CIELAB": {"L*": 75, "a*": 0, "b*": 2, "C*": 2}, "sunlight_absorbed_by_an_opaque_piece_percent": 42, "daylight_through_a_10_nm_film_percent": 30, "width_of_hyperbolic_range_eV": 0.0, "absorption_of_a_small_sphere_in_water_um2_per_um3": {"400 to 700 nm": 18, "700 to 1350 nm": 6.0}, "mean_interband_ε2_from_800_to_2500_nm": 29}, "structure": {"cell": {"a": 4.086, "c": 8.438}, "sites": [["Y", "1a", 0, 0, 0], ["Zr", "1d", "1/3", "2/3", 0.5], ["Ni", "2g", 0, 0, 0.342], ["Ni", "2h", "1/3", "2/3", 0.1913], ["Ga", "2i", "2/3", "1/3", 0.2603]], "relaxed_in": "r²SCAN", "starting_structure": "a calculated one from the Open Quantum Materials Database"}, "ground_state": {"method": "r²SCAN", "program": "dft", "energy_above_hull_meV_per_atom": 19, "magnetic_order": "none"}, "notes_on_the_results": {"notes": ["The free electrons' plasma energy is 4.27 eV (4.8 across c and 2.9 along c). The plasmon is given for light polarised across c, where the crystal conducts best. That polarisation's ε₁ first rises through zero at 2.02 eV, but with an ε₂ of 13 that is too damped to count as a plasmon. The lowest zero that is sharp, or has little loss, is the plasmon at 14.50 eV.", "For light polarised across c, the ε₂ of the transitions between bands is already over 1 at 0.3 eV, the lowest energy that is looked at, so no onset is given. A clear window, in which it stays under 1 just above the plasmon, is looked for only where the plasmon lies under 5 eV.", "At 633 nm, by axis, ε is −1.2 + 12i across c and 1.3 + 20i along c. Depending on the polarisation, it reflects 47% across c and 53% along c, a contrast of 6 points.", "The absorption of a small sphere of it in water has no strong, clear peak between 0.5 and 5 eV, but rises to 53 μm² per μm³ by 5 eV. The sphere's plasmon needs ε₁ near −3.5 and a small ε₂.", "From 0.85 eV to 1.71 eV, ε₁ is negative for one polarisation and positive for another, and that is the widest of several such stretches. But to count as hyperbolic it has to be larger in size than ε₂ in both, and no such range is 0.05 eV wide. Within that stretch it comes nearest at 1.20 eV, where ε is −14 + 18i across c and 14 + 21i along c."]}, "run_times": {"this_property": ["r²SCAN single point with independent-particle optics (8 atoms, 605 k-points, 130 bands, k·p interpolation between the k-points): 1.8 min on 4 vCPUs (AMD EPYC)."]}}